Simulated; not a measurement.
{"formula": "Y2In3Si2", "space_group": "C2/m", "property": "orbital make-up of the electronic states", "method": {"name": "r²SCAN, with Löwdin's projections of the states", "program": "our DFT code", "known_error": "In our tests on 61 crystals, our DFT code and VASP agreed within 0.05 eV on a centre and 1 point on a share nine times in ten, but another choice of orbitals often changes a share by 10 to 60% of itself, and typically moves a centre by 0.1 eV, or by 0.3 for an early metal's d and 0.7 for a metal's p."}, "notes": ["Our DFT code projects the states on free atoms' orbitals, made orthogonal by Löwdin's method, and our own script averages over energy, so counts and shares are approximate.", "A shell's centre is the mean energy of the middle 80% of its filled states, over all its element's atoms, and its marks are the means around their 10% and 90% points. Its count includes its share of the bonds, so a formally empty shell has one too.", "Energies are from the Fermi level, and states are counted down to −17 eV. A shell may have gaps between its marks, so its centre is a mean and needn't be a level. Weight in a distant band can pull a mark far out, and the centre too.", "Densities of states are of both spins, and are converged to about 5%, except beside narrow peaks and in dips. Those at the Fermi level are averaged over about 0.1 eV, so beside a steep edge they take in its tail.", "The rest of the states lies in shells that aren't named, such as most elements' outer s, or in no orbital, as between the atoms. Most metals' empty p shells aren't projected on, so their neighbours' counts and shares take in part of that weight.", "The d shell of Y is wide enough to take in part of the neighbours' states, so its weight in the filled states and at the Fermi level can be too high.", "These states are calculated without spin–orbit coupling, which would split In 5p."], "structure": {"cell": {"a": 10.644, "b": 4.254, "c": 7.012, "beta": 100.33}, "sites": [["Y", "4i", 0.3789, 0, 0.67], ["In", "2a", 0, 0, 0], ["In", "4i", 0.3055, 0, 0.1499], ["Si", "4i", 0.092, 0, 0.6177]], "relaxed_in": "r²SCAN", "starting_structure": "a calculated one from the Alexandria database"}, "values": {"filled_shells": {"Y 4d": {"electrons_per_atom": 2.3, "centre_eV": -2.46, "lower_mark_eV": -7.1, "upper_mark_eV": -0.5}, "In 5s": {"electrons_per_atom": 1.1, "centre_eV": -5.67, "lower_mark_eV": -9.4, "upper_mark_eV": -1.4}, "In 5p": {"electrons_per_atom": 2.0, "centre_eV": -3.68, "lower_mark_eV": -8.6, "upper_mark_eV": -0.9}, "Si 3p": {"electrons_per_atom": 2.9, "centre_eV": -3.56, "lower_mark_eV": -7.4, "upper_mark_eV": -1.2}}, "states_at_the_fermi_level_per_eV_per_atom": 0.27, "mean_states_per_eV_per_atom_in_ranges_from_the_fermi_level": {"−1.5 to 0 eV": 0.4, "−0.3 to 0 eV": 0.29, "0 to 0.3 eV": 0.26, "0 to 1.5 eV": 0.44}, "shares_at_the_fermi_level_percent": {"Y 4d": 44, "In 5p": 26, "Si 3p": 15, "In 5s": 9, "the rest": 7}, "states_at_the_fermi_level_per_eV_per_atom_of_its_element": {"Y 4d": 0.41, "In 5s": 0.057, "In 5p": 0.16, "Si 3p": 0.14}}, "ground_state": {"method": "r²SCAN", "program": "our DFT code", "energy_above_hull_meV_per_atom": 63, "magnetic_order": "none"}, "notes_on_the_results": {"notes": ["Within 1.5 eV of the Fermi level the density of states, per eV and atom and averaged over about 0.1 eV, is highest (0.66) at the upper end of that range. Within 1.5 eV of the Fermi level it is lowest (0.26) at +0.20 eV."]}, "run_times": {"this_property": ["Our DFT code, r²SCAN single point with density of states (7 atoms, 405 k-points, 2,890-point k-mesh for the density of states): 19 s on 16 vCPUs (AMD EPYC)."]}}